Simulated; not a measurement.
{"series": "Exchange of OtBu in M(OtBu)4 with NH3, in the gas", "what_changes": "the central atom, M", "about": "These values are gathered from the members' own records, and the series may have further members that aren't given here. A pair of members is compared in the methods that have both. The methods disagree on it if two put it in opposite orders, each by more than any stated margin, and it's otherwise too close to tell if one is within that margin. Signs are counted likewise. A percentage is null where the mean size is within the margin. Agreement between methods doesn't show that they're right.", "quantities": [{"quantity": "the reaction's enthalpy at 298 K, in kJ/mol", "methods_and_checks": ["Single points, in Gaussian bases, on PBE0-D3(BJ) structures, with shared vibrational and spin–orbit terms. CCSD(T) is in a triple-zeta basis, with MP2's correction to quadruple zeta. A member may never have been made. The check that follows covers only the members that are marked as within it. On 30 measured exchange enthalpies (nearly all the mean, per ligand, of replacing all of a centre's halides, methyls or hydrides with HF or water), ωB97M-V is off by a mean of 5 kJ/mol (11%), and passes the marks that were set beforehand."], "members": [{"member": "Ti(OtBu)4", "ωB97M-V": 74.5, "PBE0-D3(BJ)": 74.5, "r²SCAN-D4": 77.1, "ωB97M(2)": 79.2}, {"member": "Zr(OtBu)4", "ωB97M-V": 82.6, "PBE0-D3(BJ)": 81.7, "r²SCAN-D4": 82.6, "ωB97M(2)": 86.3}, {"member": "Hf(OtBu)4", "ωB97M-V": 77.1, "PBE0-D3(BJ)": 76.4, "r²SCAN-D4": 77.6, "ωB97M(2)": 81.0}, {"member": "V(OtBu)4", "ωB97M-V": 61.8, "PBE0-D3(BJ)": 59.2, "r²SCAN-D4": 65.4, "ωB97M(2)": 65.0}, {"member": "Si(OtBu)4", "ωB97M-V": 61.0, "PBE0-D3(BJ)": 54.7, "r²SCAN-D4": 58.4, "ωB97M(2)": 58.6}, {"member": "Ge(OtBu)4", "ωB97M-V": 36.2, "PBE0-D3(BJ)": 30.1, "r²SCAN-D4": 35.0, "ωB97M(2)": 36.2}, {"member": "Sn(OtBu)4", "ωB97M-V": 34.8, "PBE0-D3(BJ)": 30.3, "r²SCAN-D4": 36.3, "ωB97M(2)": 36.3}], "agreement": {"margin": 4.0, "all methods": {"on_each_member's_sign": {"agree": 7, "disagree": 0}, "on_each_pair's_order": {"agree": 18, "disagree": 0, "too_close_to_tell": 3}}, "PBE0-D3(BJ) against ωB97M-V": {"on_each_member's_sign": {"agree": 7, "disagree": 0}, "on_each_pair's_order": {"agree": 18, "disagree": 0, "too_close_to_tell": 3}, "mean_difference": -3.01, "mean_absolute_difference_as_percent_of_the_mean_size": 4.9, "mean_absolute_difference_in_changes_between_members_as_percent_of_their_mean_size": 14.0}, "r²SCAN-D4 against ωB97M-V": {"on_each_member's_sign": {"agree": 7, "disagree": 0}, "on_each_pair's_order": {"agree": 18, "disagree": 0, "too_close_to_tell": 3}, "mean_difference": 0.629, "mean_absolute_difference_as_percent_of_the_mean_size": 2.8, "mean_absolute_difference_in_changes_between_members_as_percent_of_their_mean_size": 11.6}, "ωB97M(2) against ωB97M-V": {"on_each_member's_sign": {"agree": 7, "disagree": 0}, "on_each_pair's_order": {"agree": 18, "disagree": 0, "too_close_to_tell": 3}, "mean_difference": 2.09, "mean_absolute_difference_as_percent_of_the_mean_size": 4.5, "mean_absolute_difference_in_changes_between_members_as_percent_of_their_mean_size": 13.1}}}, {"quantity": "the saddle point's enthalpy over the separate reactants at 298 K, in kJ/mol", "methods_and_checks": ["Single points, in Gaussian bases, on PBE0-D3(BJ) structures, with shared vibrational and spin–orbit terms. CCSD(T) is in a triple-zeta basis, with MP2's correction to quadruple zeta. A member may never have been made. The check that follows covers only the members that are marked as within it. A check on 9 measured activation energies (of β-hydride elimination from alkyls of B, Al and Ga, and of the decay of SiH4, Si2H6 and GeH4) missed its marks, as only 5 gave a saddle in PBE0. With ωB97M-V added for such saddles, 9 of the same cases give one, and ωB97M-V is off by a mean of 10 kJ/mol (6.3%), and most on Si2H6, whose saddle lies under its products. Its changes between like molecules are 83% off, and too few are clear for a verdict. Any complex of the two reactants isn't calculated here. Where a Lewis acid meets a base such as NH3 or H2O, the barrier from their complex can be higher by 100 kJ/mol or more."], "members": [{"member": "Ti(OtBu)4", "note": "In enthalpy the saddle lies below the separate products, so parting those takes more than this barrier.", "ωB97M-V": 64.3, "PBE0-D3(BJ)": 60.6, "r²SCAN-D4": 57.1, "ωB97M(2)": 67.0}, {"member": "Zr(OtBu)4", "note": "In enthalpy the saddle lies below the separate products, so parting those takes more than this barrier.", "ωB97M-V": 33.6, "PBE0-D3(BJ)": 30.5, "r²SCAN-D4": 27.4, "ωB97M(2)": 39.0}, {"member": "Hf(OtBu)4", "note": "In enthalpy the saddle lies below the separate products, so parting those takes more than this barrier.", "ωB97M-V": 28.2, "PBE0-D3(BJ)": 26.4, "r²SCAN-D4": 25.1, "ωB97M(2)": 32.9}, {"member": "V(OtBu)4", "ωB97M-V": 82.7, "PBE0-D3(BJ)": 76.8, "r²SCAN-D4": 75.1, "ωB97M(2)": 83.5}, {"member": "Si(OtBu)4", "ωB97M-V": 164.3, "PBE0-D3(BJ)": 154.2, "r²SCAN-D4": 155.1, "ωB97M(2)": 167.2}, {"member": "Ge(OtBu)4", "ωB97M-V": 111.3, "PBE0-D3(BJ)": 100.2, "r²SCAN-D4": 97.8, "ωB97M(2)": 114.8}, {"member": "Sn(OtBu)4", "note": "In enthalpy the saddle lies below the separate products, so parting those takes more than this barrier.", "ωB97M-V": 32.6, "PBE0-D3(BJ)": 23.3, "r²SCAN-D4": 20.8, "ωB97M(2)": 36.6}], "agreement": {"margin": 4.0, "all methods": {"on_each_member's_sign": {"agree": 7, "disagree": 0}, "on_each_pair's_order": {"agree": 18, "disagree": 1, "too_close_to_tell": 2}}, "PBE0-D3(BJ) against ωB97M-V": {"on_each_member's_sign": {"agree": 7, "disagree": 0}, "on_each_pair's_order": {"agree": 19, "disagree": 0, "too_close_to_tell": 2}, "mean_difference": -6.43, "mean_absolute_difference_as_percent_of_the_mean_size": 8.7, "mean_absolute_difference_in_changes_between_members_as_percent_of_their_mean_size": 7.7}, "r²SCAN-D4 against ωB97M-V": {"on_each_member's_sign": {"agree": 7, "disagree": 0}, "on_each_pair's_order": {"agree": 18, "disagree": 1, "too_close_to_tell": 2}, "mean_difference": -8.37, "mean_absolute_difference_as_percent_of_the_mean_size": 11.3, "mean_absolute_difference_in_changes_between_members_as_percent_of_their_mean_size": 7.2}, "ωB97M(2) against ωB97M-V": {"on_each_member's_sign": {"agree": 7, "disagree": 0}, "on_each_pair's_order": {"agree": 19, "disagree": 0, "too_close_to_tell": 2}, "mean_difference": 3.43, "mean_absolute_difference_as_percent_of_the_mean_size": 4.6, "mean_absolute_difference_in_changes_between_members_as_percent_of_their_mean_size": 3.1}}}]}